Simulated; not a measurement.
{"formula": "K2CuGa3Se6", "space_group": "C2/c", "property": "relaxed structure and ground state", "method": {"name": "PBEsol", "program": "VASP 6.6.1", "in_general": "The crystal is relaxed with density functional theory in VASP, a plane-wave PAW code, using PBEsol, a GGA functional, with spin. DFT starts from a learned potential's guess (PET-MAD or PET-OMat) where that lies near the starting structure, and from the starting structure too where the guess goes far. A few collinear magnetic orders are tried wherever a moment survives, and the relaxation keeps the starting symmetry unless such an order lowers it. All this is at 0 K, for perfectly ordered crystals, without zero-point energy, spin–orbit coupling, a Hubbard U or long-range dispersion forces. VASP gives the energies, forces and stresses, and our own optimiser moves the atoms and the cell, with the stress corrected for the finite cutoff."}, "structure": {"cell": {"a": 10.996, "b": 11.013, "c": 20.739, "beta": 97.66}, "sites": [["K", "8f", 0.0857, 0.192, 0.0804], ["K", "8f", 0.1706, 0.4337, 0.4194], ["Cu", "8f", 0.2501, 0.3131, 0.2501], ["Ga", "4e", 0, 0.0583, 0.25], ["Ga", "4e", 0, 0.5676, 0.25], ["Ga", "8f", 0.0332, 0.1873, 0.8805], ["Ga", "8f", 0.2175, 0.437, 0.6203], ["Se", "8f", 0.089, 0.2981, 0.5495], ["Se", "8f", 0.1007, 0.432, 0.1817], ["Se", "8f", 0.1156, 0.0566, 0.6804], ["Se", "8f", 0.1348, 0.1941, 0.3183], ["Se", "8f", 0.1511, 0.3177, 0.8194], ["Se", "8f", 0.1902, 0.0761, 0.9506]], "relaxed_in": "PBEsol", "starting_structure": "a measured one from the Crystallography Open Database", "before_relaxation": {"space_group": "C2/c", "cell": {"a": 11.031, "b": 11.05, "c": 20.808, "beta": 97.71}, "sites": [["K", "8f", 0.0847, 0.1906, 0.0797], ["K", "8f", 0.1667, 0.4371, 0.4196], ["Cu", "8f", 0.2499, 0.3129, 0.2504], ["Ga", "4e", 0, 0.0569, 0.25], ["Ga", "4e", 0, 0.5678, 0.25], ["Ga", "8f", 0.0323, 0.1871, 0.8809], ["Ga", "8f", 0.2174, 0.4381, 0.6202], ["Se", "8f", 0.0854, 0.302, 0.5499], ["Se", "8f", 0.101, 0.4343, 0.1808], ["Se", "8f", 0.1129, 0.0582, 0.6795], ["Se", "8f", 0.1355, 0.1903, 0.3184], ["Se", "8f", 0.1479, 0.3168, 0.8204], ["Se", "8f", 0.1862, 0.0725, 0.9505]]}}, "values": {"volume_Å3_per_atom": 25.93, "density_g_per_cm3": 4.4, "formation_energy_eV_per_atom": -0.785, "band_gap_eV": 1.21, "least_direct_gap_eV": 1.21, "magnetic_order": "none"}, "measured": ["Measured at an unlisted temperature: a = 11.031 Å, b = 11.050 Å, c = 20.808 Å and β = 97.71° (Ma et al., Inorganic Chemistry, 2003; COD 4313156). The relaxed volume is 1.0% smaller. In the measured cell, the relaxed fractional coordinates put every atom within 0.06 Å of its measured place."], "notes_on_the_results": {"notes": ["Relaxed K₂CuGa₃Se₆: space group C2/c, 48 atoms in the primitive cell, 25.93 Å³ per atom, 4.40 g/cm³", "Neighbours: K1 and K2 have 7 Se at 3.31 to 3.67 Å [1 more Se at 4.22 Å]. Cu has 4 Se (2 at 2.40 and 2 at 2.41 Å) [CuSe₄ tetrahedron, angles 106 to 115°]. Ga1, Ga2, Ga3 and Ga4 have 4 Se at 2.41 to 2.44 Å [GaSe₄ tetrahedron, angles 103 to 117°]. Se1 and Se6 have 2 Ga at 2.43 to 2.44 Å (106° apart) and 3 K at 3.31 to 3.67 Å. Se2, Se3, Se4 and Se5 have 2 Ga at 2.41 to 2.43 Å, 1 Cu at 2.40 to 2.41 Å and 2 K at 3.33 to 3.42 Å. The shortest Ga–Ga distance is 3.81 Å, Cu–Ga 3.83 Å, K–K 3.88 Å and K–Cu 3.96 Å.", "Formation energy: −0.785 eV per atom, from bcc K (space group Im-3m), fcc Cu (space group Fm-3m), α-Ga (space group Cmce) and trigonal Se (space group P3_121).", "Magnetism: no moments survive from a start with parallel spins.", "Band gap (PBEsol): 1.21 eV, direct, at Γ."]}, "run_times": {"this_calculation": ["The learned potential PET-MAD, first guess at the structure, which DFT may not use (48 atoms): 14 s on 4 vCPUs (AMD EPYC).", "VASP, PBEsol single point, 2 runs (48 atoms): 4.6 min (9 k-points, spin-polarised, light settings) and 6.3 min (18 k-points) on 32 vCPUs (Intel Xeon).", "The learned potential PET-OMat, finite-difference Hessian to precondition DFT's relaxation (48 atoms): 13 s on 4 vCPUs (AMD EPYC).", "VASP, PBEsol relaxation (48 atoms, 9 k-points, 3 steps): 9.8 min on 32 vCPUs (AMD EPYC).", "VASP, PBEsol single point with band energies (48 atoms, 9 k-points, bands at 58 k-points): 23 min on 32 vCPUs (AMD EPYC).", "Together these used 23 vCPU-hours."]}}